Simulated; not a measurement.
{"formula": "BaFeTeO6", "space_group": "C2", "property": "surface energy and band edges", "of": {"face": "(1 1 0)", "terminations": ["half a plane of BaO2, with Fe at 1.52 Å beneath it as cut", "half a plane of BaO2, with Te at 1.47 Å beneath it as cut"]}, "method": {"name": "r²SCAN on a slab", "program": "dft"}, "notes": ["The cut leaves half of one plane on each side, and a face that ends in a whole plane can have very different values.", "The slab's two sides differ, so its energy and stress are their means, and any pair of numbers is in the order of the terminations.", "The slab is bare and stoichiometric. A learned potential (PET-OMat) chose its cut.", "The values leave out spin–orbit coupling.", "The remaining notes are on the crystal's structure and ground state.", "r²SCAN can choose the wrong magnetic order, or give one to a crystal that really has none."], "caution": "Some of these results are doubtful; see the notes after them.", "structure": {"cell": {"a": 5.286, "b": 8.738, "c": 5.794, "beta": 91.95}, "sites": [["Ba", "2a", 0, 0, 0], ["Fe", "2b", 0, 0.6752, 0.5], ["Te", "2b", 0, 0.3368, 0.5], ["O", "4c", 0.1093, 0.5137, 0.6859], ["O", "4c", 0.1839, 0.2059, 0.7041], ["O", "4c", 0.1936, 0.8169, 0.6758]], "relaxed_in": "r²SCAN", "starting_structure": "a calculated one from the Alexandria database", "slab": {"atoms": 108, "thickness_A": 27.1, "surface_cell": {"a": 5.11, "b": 11.59, "gamma": 91.0}}}, "values": {"mean_surface_energy_J_per_m2": null, "ionisation_energy_eV": null, "electron_affinity_eV": null}, "ground_state": {"method": "r²SCAN", "program": "dft", "energy_above_hull_meV_per_atom": 0, "magnetic_order": "antiferromagnetic"}, "notes_on_the_results": {"notes": ["Those differ slightly, which adds to the error of any difference between the runs, and can by itself fail a check.", "As cut, the slab has an electric field inside, from a polar cut or from charge that passes between its sides, and it wasn't relaxed. Another termination of this face needn't have one. Such a field tilts a slab's levels, and makes its energy depend on its thickness. So its figures are unreliable, and none is given as a value.", "The cut breaks 6.8 Ba–O (2.69 to 2.71 Å), 3.4 Fe–O (1.88 to 2.10 Å) and 3.4 Te–O (1.89 to 1.95 Å) bonds per nm², for the two new faces together.", "In r²SCAN+U (U = 2.5 eV on Fe) the crystal has a gap of 0.41 eV. Here it's relaxed and cut without the U, which our slabs keep only for closed shells, or for magnets with a clear gap. The slab's d or f electrons may still have settled in other orbitals than the crystal's, which isn't checked directly.", "The remaining notes are on the crystal's structure and ground state.", "The crystal's relaxation began in space group P312 with 9 atoms in the primitive cell, and didn't keep that symmetry.", "Without a U, the gap in r²SCAN of a compound with moments on an open d shell can be several times too narrow."], "on_the_method": {"known_error": "None applies, since it gives no value."}}, "run_times": {"this_property": ["The learned potential PET-OMat, first guess at the structure, which DFT may not use (18 atoms): 10 s on 4 vCPUs (Intel Xeon).", "The learned potential PET-OMat, screening and relaxations of candidate slabs, 6 runs: from 96 s (at most 96 atoms, 1 face) to 8.9 min (at most 96 atoms, 13 faces) on 16 vCPUs (AMD EPYC), summing to 21 min.", "r²SCAN single point, 32 runs (spin-polarised): from 20 s (18 atoms, 120 k-points) to 14 min (90 atoms, 48 k-points, cell with vacuum) on 16 vCPUs (AMD EPYC), summing to 1.9 h.", "r²SCAN single point (108 atoms, 55 k-points, spin-polarised, cell with vacuum): 15 min on 32 vCPUs (AMD EPYC).", "r²SCAN relaxation in a fixed cell, 7 runs (spin-polarised, cell with vacuum): from 72 s (36 atoms, 15 k-points, 6 steps) to 8.2 min (54 atoms, 56 k-points, 10 steps) on 16 vCPUs (AMD EPYC), summing to 30 min.", "HSE06 single point with band energies (18 atoms, 24 k-points, bands at 3 k-points, spin-polarised): 45 s on 16 vCPUs (AMD EPYC).", "r²SCAN single point with band energies (18 atoms, 24 k-points, bands at 1 k-point, spin-polarised): 24 s on 4 vCPUs (AMD EPYC).", "r²SCAN single point with band energies, 3 runs (spin-polarised): from 17 s (18 atoms, 72 k-points, bands at 1 k-point) to 4.7 min (90 atoms, 12 k-points, bands at 17 k-points, cell with vacuum) on 16 vCPUs (AMD EPYC), summing to 8.8 min.", "HSE06 single point, with its SCF unconverged (36 atoms, 16 k-points, spin-polarised, cell with vacuum): 6.6 min on 16 vCPUs (AMD EPYC).", "HSE06 single point (36 atoms, 16 k-points, spin-polarised, cell with vacuum): 3.0 h on 16 vCPUs (AMD EPYC).", "HSE06 single point, 2 runs (spin-polarised, cell with vacuum): 2.1 min (36 atoms, 8 k-points) and 5.3 min (54 atoms, 6 k-points) on 16 vCPUs (AMD EPYC).", "Together these used 106 vCPU-hours.", "These runs were for 8 cuts of its faces together."]}}